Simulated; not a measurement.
{"formula": "Sr3Ti2O7", "space_group": "I4/mmm", "property": "point defect", "of": {"defect": "Nb on Ti's site"}, "method": {"name": "r²SCAN supercell at one k-point, searched from several starting structures in PBEsol, relaxed in VASP, given its energies by single points in our DFT code, corrected for its size, and set against HSE06's band edges, with VASP's changes of energy in a larger supercell of 240 atoms", "program": "VASP 6.6.1 for the supercells' structures, with our DFT code for their energies, our DFT code for the band edges and the permittivity, and pydefect 0.10.1 for the correction", "known_error": "Twenty donors' levels were 0.15 eV from measured ones on average, but the seven deeper than 0.1 eV were 0.4 off and the worst 1.4; formation energies were 0.5 eV off for Schottky and Frenkel pairs, nearly all in halides, and a like calculation of neutral oxygen vacancies was 0.8 eV off; those tests had no larger supercell. All those tests but the oxygen vacancies' had VASP's energies for the supercells, and not our DFT code's. The cells weren't relaxed again in our DFT code, which would usually change the energies only slightly."}, "notes": ["Charges from +1 to −1 were calculated, in a supercell of 108 atoms whose images lie 11.7 Å apart. There, at one mean-value k-point, away from Γ, VASP relaxed twelve defect structures with PBEsol, and then, with r²SCAN, the best at each charge that the defect held. A relaxation stops, often at its first step in the second functional, once it is predicted to gain under 4 meV more in the first or 8 meV in the second, and that gain is counted. One that runs out of steps may have up to 50 meV left. The size correction (after Kumagai and Oba) uses a static permittivity of 28 to 183 by axis.", "Only the nearest neighbours are listed, so longer bonds may be left out. In such a compound of Ti, HSE06's gap may be too wide as well as too narrow, and the levels' depths err with it. The edges' error also passes into the formation energies of charged states, and of those with a shallow or localised carrier.", "The remaining notes are on the crystal's structure and ground state.", "The gap in r²SCAN is typically 20 to 30% too narrow, by our tests."], "caution": "Some of these results are doubtful; see the notes after them.", "values": {"host_band_gap_eV": 3.44, "stable_charges": [1, 0], "further_charges_may_be_stable": true, "transition_levels": [{"charges": "+1/0", "above_valence_band_eV": 3.44, "below_conduction_band_eV": 0.0, "kind": "shallow donor"}], "formation_energy_with_fermi_level_at_valence_band_top_eV": {"+1": -3.4, "0": 0.04}, "formation_energy_with_fermi_level_in_mid_gap_eV": -1.68, "growth_for_these_energies": {"favours_the_defect": "most", "chemical_potentials_from_elements_at_0_K_eV": {"Nb": 0.0, "Ti": -1.66}, "in_equilibrium_with": ["solid Sr₂TiO₄ from the Materials Project", "solid Sr₃Ti₂NbO₉ from Alexandria"]}}, "structure": {"cell": {"a": 3.902, "c": 20.343}, "sites": [["Sr", "2a", 0, 0, 0], ["Sr", "4e", 0, 0, 0.1843], ["Ti", "4e", 0, 0, 0.4024], ["O", "2b", 0, 0, 0.5], ["O", "4e", 0, 0, 0.3064], ["O", "8g", 0, 0.5, 0.0961]], "relaxed_in": "r²SCAN", "starting_structure": "a measured one from the Crystallography Open Database"}, "ground_state": {"method": "r²SCAN", "program": "our DFT code", "energy_above_hull_meV_per_atom": 0, "magnetic_order": "none"}, "notes_on_the_results": {"notes": ["Aligned by the mean electrostatic potential, HSE06's valence-band top lies 0.71 eV below r²SCAN's, and its conduction-band bottom 0.41 eV above r²SCAN's, whose gap is 2.33 eV with the supercell's settings. Unless it is said below, a deep level stays put while those edges move, so its depth changes by that edge's shift.", "The formation energies and levels are from single points in our DFT code with r²SCAN, at the same k-point, on the structures that VASP relaxed: the perfect cell's and the defect's at a charge of +1. The elements' energies are our DFT code's too, as the chemical potentials are. The structures, the spins, the orbitals that decide which states count, the band masses and the changes in the larger supercell are VASP's. So are r²SCAN's own gap and band edges above.", "With r²SCAN, VASP also relaxed the states that are stable or nearly so in a larger supercell, of 240 atoms whose images lie 15.3 Å apart, and corrected them likewise. That changed their energies by −0.02 eV at +1. The results include those changes, while the structures and any other state's energy are the first cell's. Counting from the valence-band top, the first cell alone gave (+1/0) shallow, under 0.01 eV from the conduction-band bottom by a hydrogen-like model.", "The level (+1/0) is shallow: no deeper state of its electron was found by a search that began in PBEsol, and a hydrogen-like model with a calculated band mass of 0.66 free-electron masses binds it by under 0.01 eV.", "At a charge of +1, it has 6 O at 1.97 to 2.01 Å, where Ti had 6 O at 1.95 to 1.98 Å.", "Where Nb has a partly filled d or f shell, its levels are less sure, since r²SCAN misplaces such a shell. At a charge of −1 the extra electrons spread widely from each of the search's usual starting structures that settled in PBEsol, whose conduction band lies too low. So four distorted starting structures were relaxed again at a k-point where that band lies 0.58 eV higher. None gave a settled structure with those electrons localised in the gap. A DX centre isn't ruled out.", "O₂ is taken as no richer than at 1000 K and 1 bar, and all else is at 0 K. With the Fermi level less than 3.40 eV above the valence-band top its energy is below zero, so it would form until it had pushed the Fermi level back."]}, "run_times": {"this_property": ["Our DFT code, r²SCAN single point, 3 runs: from 7 s (12 atoms, 64 k-points) to 98 s (108 atoms, 1 k-point, charged cell) on 4 vCPUs, summing to 3.1 min.", "Our DFT code, HSE06 single point with band energies (12 atoms, 64 k-points, bands at 4 k-points): 12 min on 16 vCPUs (AMD EPYC).", "Our DFT code, r²SCAN single point with band energies (12 atoms, 144 k-points, bands at 4 k-points): 9 s on 4 vCPUs (AMD EPYC).", "Our DFT code, r²SCAN DFPT Γ-point phonons, permittivity and Born charges with their ground state (12 atoms, 100 k-points, further k-points of its own for the field's response): 16 s on 16 vCPUs (AMD EPYC).", "pydefect, finite-size charge corrections, 15 runs: 2 to 4 s each on 4 vCPUs, summing to 39 s.", "Its runs, timed or not, include those on the perfect crystal, and any on an element, but not those behind its hull of competing phases."]}}